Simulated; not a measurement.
{"fragment": "CH3CH2CH2CH", "formula": "C4H8", "face": "Mo(110)", "about": "Part of a network of reactions for the thermal atomic layer deposition of Mo on itself. The slab was cut from the crystal at rev-vdW-DF2's lattice (a = 3.149 Å), and is 6.7 Å thick, with its lowest 50% of atoms held. In rev-vdW-DF2's tests of this slab with Cl, CO and an adatom, a finer k-mesh than the energies' moved an energy of adsorption by up to 0.03 eV (1.5%), a wider cell (where the site was the same) by 0.02 eV (0.8%), and more held layers by 0.02 eV (0.9%), where the percentages are of those energies' mean size. ", "method": "Plane-wave PAW DFT. rev-vdW-DF2 made the structures and vibrations, from starts that learned potentials proposed, and r²SCAN+rVV10, optB88-vdW and RPBE are single points on those structures. optB88-vdW is close kin to rev-vdW-DF2, so their agreement shows little, and RPBE has no dispersion, so it binds large fragments too weakly. A star marks what is adsorbed. Each fragment is alone in its cell on a clean face, where a film that grows is crowded and rough. Energies are electronic, with no zero-point energy unless they say so. The slab is Mo64, with its lowest 32 atoms held, in a cell of 1.12 nm² by 25 Å, with a dipole correction. Its k-mesh is 2×2 shifted for structures and 3×3 for energies, which are extrapolated from a Gaussian smearing of 0.2 eV. Each energy had a search for lower electronic states. rev-vdW-DF2's also tested for a magnet, and the other methods have spin only where it found one. Free molecules and solids were relaxed in rev-vdW-DF2 too, in cells and meshes of their own, and each method has one cutoff for them and the slab. Atoms count as bonded within 1.22 times the sum of their covalent radii plus 0.1 Å, and hollows of different stacking aren't told apart. Wavenumbers are with the slab held still, so by the reduced mass the stretch of a bond to one of its atoms is too low, by up to about half where that atom is much the lighter.", "search": "The learned potential PET-MAD relaxed 56 starts, which were made by docking it at random sites. It then tried 32 changes to the lowest. Another learned potential relaxed 96 more starts. DFT relaxed 5 of the proposed structures.", "known_errors": ["Against 9 binding energies of H, O and small molecules on Ru, Rh and Ir, derived from measurements, the mean absolute error was 0.33 eV (29% of the mean size) in rev-vdW-DF2, 0.49 (43%) in r²SCAN+rVV10, 0.33 (29%) in optB88-vdW and 0.29 (25%) in RPBE. In rev-vdW-DF2, all of them were too strong. RPBE's error is mostly that of NH₃ and two alkanes, which it binds too weakly or not at all. In rev-vdW-DF2, 7 differences between them of over 0.2 eV (0.61 on average) were 25% off, and 100% had the right sign. So rev-vdW-DF2 missed our pass mark (0.2 eV and 25%, with differences under 50% off and 85% right in sign). Trends between faces are barely tested. No measured case had a halogen, a precursor or a large ligand, or was on Mo or a compound.", "A random 75 early fragments were searched again, about three times as hard and from another seed. In rev-vdW-DF2 that found a state over 0.1 eV lower (3% of a mean formation energy) in 6 of them, by at most 0.8 eV. The larger ones among them had had about 50 to 65 starts on PET-MAD, where later ones have 112."], "first_starts_that_became_something_else_on_PET-MAD": {"CH3CH2CHCH2*": 1}, "formation_energy_eV": {"reaction": "4 CH4(g) → CH3CH2CH2CH* + 4 H2(g)", "rev-vdW-DF2": 1.72, "r²SCAN+rVV10": 1.9, "optB88-vdW": 1.79, "RPBE": 3.2, "range": "1.48 eV, 69% of their mean size (0.18 eV without RPBE)", "signs": "agree"}, "in_rev-vdW-DF2": {"bonded": "C to 3 Mo; H to 1 Mo (×2); C to 1 Mo", "bonds_to_the_slab_Å": {"C1–Mo(s)": [2.16, 2.22, 2.25], "H2–Mo(s)": [2.03], "C3–Mo(s)": [2.48], "H5–Mo(s)": [1.97]}, "own_bonds_Å": {"C1–H2": 1.16, "C1–C3": 1.51, "C3–H5": 1.2, "C3–C6": 1.53, "C6–C9": 1.52}, "bader_charge_e": -0.78, "bader_charges_e": {"C1": -0.72, "C3": -0.02, "C6": 0.06, "C9": 0.02}, "work_function_eV": {"clean": 4.84, "with_it": 4.22}, "d_band_centre_of_the_bonded_atoms_when_clean_eV": -0.21, "largest_move_of_a_slab_atom_Å": 0.11, "wavenumbers_cm-1": "66 80 139 182 230 240 287 389 415 516 606 665 793 865 997 1046 1049 1074 1176 1201 1248 1257 1290 1363 1391 1440 1444 1550 1989 2352 2691 2925 2938 2950 2987 3015", "poses_and_their_eV_above_it_on_the_structures_mesh": [["C to 3 Mo; H to 1 Mo (×2); C to 1 Mo", 0.0], ["C to 3 Mo; H to 1 Mo (×2); C to 1 Mo", 0.06], ["C to 3 Mo; H to 1 Mo (×2); C to 1 Mo", 0.08]], "structure_Å": "C1 0.00 0.00 1.49; H2 0.96 -0.46 1.93; C3 -1.13 -0.27 2.45; H4 -0.82 -1.00 3.23; H5 -2.04 -0.86 1.96; C6 -1.82 0.94 3.08; H7 -1.07 1.49 3.67; H8 -2.11 1.66 2.28; C9 -3.04 0.58 3.90; H10 -2.78 -0.09 4.74; H11 -3.51 1.48 4.32; H12 -3.80 0.07 3.28; Mo(s) 1.36 -1.05 0.04; Mo(s) 0.36 1.59 0.07; Mo(s) -1.42 -0.99 0.10"}, "run_times": ["a search for a fragment's poses with the learned potential PET-MAD (76 atoms): 191 s on 16 vCPUs (AMD EPYC).", "relaxations with a learned potential, and not DFT (76 atoms): 18 s on one shared H100.", "rev-vdW-DF2 relaxation of a slab, 6 runs (64 to 76 atoms): 29 to 202 s each on 16 vCPUs (AMD EPYC).", "rev-vdW-DF2 single point on a slab, with a search for lower electronic states, 3 runs (64 to 76 atoms): 20 to 345 s each on 16 vCPUs (AMD EPYC).", "r²SCAN+rVV10 single point on a slab, with a search for lower electronic states, 2 runs (64 to 76 atoms): 147 to 166 s each on 16 vCPUs (AMD EPYC).", "optB88-vdW single point on a slab, with a search for lower electronic states, 2 runs (64 to 76 atoms): 41 to 53 s each on 16 vCPUs (AMD EPYC).", "RPBE single point on a slab, with a search for lower electronic states, 2 runs (64 to 76 atoms): 41 to 45 s each on 16 vCPUs (AMD EPYC).", "rev-vdW-DF2 force constants of an adsorbate by finite differences in the DFT code, 2 runs (76 atoms): 438 to 519 s each on 16 vCPUs (AMD EPYC)."]}